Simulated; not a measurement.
{"formula": "Ba2Ti2Fe2As4O", "space_group": "I4/mmm", "property": "surface energy and work function", "of": {"face": "(1 0 1)", "terminations": ["As, with Ti at 0.26 Å beneath it as cut", "As, with Fe at 0.20 Å beneath it as cut"]}, "method": {"name": "r²SCAN on a slab", "program": "dft", "known_error": "In our r²SCAN tests on four faces of Fe and Ni, work functions were 0.25 to 1.0 eV too low, and Fe's mean surface energy matched measurement; other magnets' are untested."}, "notes": ["Those differ slightly, which adds to the error of any difference between the runs, and can by itself fail a check.", "The slab was started in the crystal's magnetic order, and no other was tried at the face.", "The surface stress is rough: in our test on one face of a metal, it went from 0.8 to 1.9 N/m with the mesh and the thickness.", "The moments are sizes, for each element's outermost atoms, however deep those lie. Each is within a sphere whose radius is about 0.4 of its atom's shortest bond, so a change in that bond at the face changes the value by that alone.", "The slab's two sides differ, so its energy and stress are their means, and any pair of numbers is in the order of the terminations.", "The slab is bare and stoichiometric. A learned potential (PET-OMat) chose its cut and starting positions, from which r²SCAN relaxed it, with its middle held. A reconstruction may have been missed, and no other thickness was tried.", "The remaining notes are on the crystal's structure and ground state.", "In square sheets of Fe in tetrahedra, r²SCAN gives moments that are too large, and often a gap. Real crystals with such sheets are mostly metals, with smaller moments or, as in FeSe and LiFeAs, no magnetic order.", "r²SCAN can give a metal moments that are too large, or that the real one lacks, and can choose the wrong order."], "caution": "The crystal's structure or ground state is in some doubt; see the notes after the results.", "structure": {"cell": {"a": 4.043, "c": 27.907}, "sites": [["Ba", "4e", 0, 0, 0.132], ["Ti", "4c", 0, 0.5, 0], ["Fe", "4d", 0, 0.5, 0.25], ["As", "4e", 0, 0, 0.2991], ["As", "4e", 0, 0, 0.4362], ["O", "2a", 0, 0, 0]], "relaxed_in": "r²SCAN", "starting_structure": "a measured one from the Crystallography Open Database", "slab": {"atoms": 66, "thickness_A": 12.0, "surface_cell": {"a": 8.09, "b": 14.25, "gamma": 98.3}}}, "values": {"mean_surface_energy_J_per_m2": 1.08, "work_function_eV": [4.64, 3.21], "mean_tensile_surface_stress_averaged_over_directions_N_per_m": 0.4, "outer_atoms_move_out_from_slab_middle_A": [{"As": -0.12}, {"As": 0.05}], "moment_within_spheres_of_topmost_atoms_μB": [{"Ti": 0.06, "Fe": 2.77}, {"Ti": 0.6, "Fe": 2.83}], "their_moment_within_spheres_in_the_crystal_μB": [{"Ti": 0.38, "Fe": 2.9}, {"Ti": 0.38, "Fe": 2.9}]}, "ground_state": {"method": "r²SCAN", "program": "dft", "energy_above_hull_meV_per_atom": 1, "magnetic_order": "ferrimagnetic"}, "notes_on_the_results": {"notes": ["The cut breaks 14.0 Ba–As (3.42 to 3.46 Å), 3.5 Fe–As (2.44 Å), 3.5 Fe–Fe (2.84 to 2.88 Å), 3.5 Ti–As (2.69 to 2.70 Å), 3.5 Ti–Ti (2.84 to 2.88 Å) and 1.8 Ti–O (2.02 Å) bonds per nm², for the two new faces together.", "The remaining notes are on the crystal's structure and ground state.", "In its magnetic order, a distortion strains the crystal by up to 0.7%, which is averaged out in the structure that is given."]}, "run_times": {"this_property": ["The learned potential PET-OMat, first guess at the structure, which DFT may not use (22 atoms): 10 s on 4 vCPUs (AMD EPYC).", "The learned potential PET-OMat, screening and relaxations of candidate slabs, 3 runs (at most 96 atoms): from 64 s (1 face) to 2.8 min (10 faces) on 16 vCPUs, summing to 5.0 min.", "r²SCAN relaxation in a fixed cell, 3 runs (spin-polarised, cell with vacuum): from 8.3 min (22 atoms, 49 k-points, 4 steps) to 15 h (66 atoms, 15 k-points, 7 steps) on 16 vCPUs (AMD EPYC), summing to 21 h.", "r²SCAN single point (22 atoms, 100 k-points, spin-polarised, cell with vacuum): 6.1 min on 16 vCPUs (AMD EPYC).", "r²SCAN single point, 3 runs (22 atoms, spin-polarised): from 2.6 min (500 k-points) to 4.0 min (504 k-points) on 16 vCPUs (AMD EPYC), summing to 10 min.", "r²SCAN single point, 2 runs (66 atoms, 28 k-points, spin-polarised, cell with vacuum): 7.5 to 9.5 min each on 32 vCPUs (AMD EPYC).", "r²SCAN relaxation in a fixed cell, unfinished, 2 runs (66 atoms, 15 k-points, spin-polarised, cell with vacuum): 6.9 to 7.2 h each on 16 vCPUs (AMD EPYC).", "r²SCAN relaxation in a fixed cell, with its SCF unconverged (66 atoms, 15 k-points, spin-polarised, cell with vacuum): 2.9 h on 16 vCPUs (AMD EPYC).", "r²SCAN relaxation in a fixed cell, out of memory (66 atoms, 15 k-points, spin-polarised, cell with vacuum): 3 s on 32 vCPUs (AMD EPYC).", "Together these used 617 vCPU-hours.", "These runs were for 5 cuts of its faces together."]}}